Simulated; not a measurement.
{"formula": "AgPtF5", "space_group": "C2/c", "property": "electric field gradients and quadrupole couplings", "method": {"name": "r²SCAN", "program": "dft", "known_error": "In our tests on 74 crystals, 83 quadrupole couplings of various elements lay typically 10% from the measured ones, and within 25% four times in five, though small ones can be far off."}, "notes": ["The gradients are for atoms at rest. Vzz is the tensor's principal value of largest size. A site's number counts its element's sites in the structure's order.", "Spin–orbit coupling is left out, which can move the gradients at and beside Pt. In our tests it moved some heavy elements' by next to nothing, and Bi's in Bi₂Se₃ by over half.", "The remaining notes are on the crystal's structure and ground state.", "r²SCAN puts Cu's and Ag's filled d levels too high, so such a compound's gap is typically 1 to 2 eV too narrow, and can close."], "caution": "The crystal's structure or ground state is in some doubt; see the notes after the results.", "values": {"sites": {"Ag": {"Vzz_1e21_V_per_m2": -2.76, "asymmetry": 0.6, "Vzz_axis": "at 13° to its shortest bond (to F)"}, "Pt": {"Vzz_1e21_V_per_m2": null}, "F1": {"Vzz_1e21_V_per_m2": 21.9, "asymmetry": 0.73}, "F2": {"Vzz_1e21_V_per_m2": 22.8, "asymmetry": 0.15}, "F3": {"Vzz_1e21_V_per_m2": 24.8, "asymmetry": 0.02}}}, "structure": {"cell": {"a": 8.794, "b": 6.916, "c": 7.438, "beta": 110.83}, "sites": [["Ag", "4e", 0, 0.47, 0.25], ["Pt", "4a", 0, 0, 0], ["F", "4e", 0, 0.101, 0.25], ["F", "8f", 0.054, 0.2693, 0.9735], ["F", "8f", 0.2276, 0.0725, 0.6236]], "relaxed_in": "r²SCAN", "starting_structure": "a calculated one from the Alexandria database"}, "ground_state": {"method": "r²SCAN", "program": "dft", "energy_above_hull_meV_per_atom": 33, "magnetic_order": "none"}, "notes_on_the_results": {"notes": ["In 10²¹ V/m², Vzz comes out as +31.7 (asymmetry 0.47) at Pt. That isn't given as a value, since it's what is left of large parts that cancel, on which our codes have disagreed.", "By Löwdin's projections, Ag's d orbitals hold 9.83 electrons, and dxy + dx²−y² − (dxz + dyz)/2 − dz² is +0.06, with z along the axis of Vzz. These counts move charge from anions to cations, so they compare only between sites with like neighbours, and to about 0.03 electron. A positive imbalance makes Vzz more positive, but uneven p orbitals, which aren't counted, often outweigh it.", "The remaining notes are on the crystal's structure and ground state.", "The crystal lies 33 meV per atom above another structure of this formula, one built by analogy with a form of AgGeF₅, in space group C2/c too but with its atoms arranged differently."]}, "run_times": {"this_property": ["r²SCAN single point with electric field gradients (14 atoms, 192 k-points): 20 s on 4 vCPUs (AMD EPYC).", "r²SCAN single point (14 atoms, 192 k-points): 23 s on 4 vCPUs (AMD EPYC).", "Together these used 2.9 vCPU-minutes."]}}